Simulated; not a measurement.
{"formula": "Hf2Cu", "space_group": "I4/mmm", "property": "relaxed structure and ground state", "method": {"name": "HSEsol", "program": "dft", "in_general": "The crystal is relaxed with density functional theory in a plane-wave PAW code, using HSEsol, a hybrid of PBEsol with a quarter of exact exchange at short range, with spin. DFT starts from a learned potential's guess (PET-MAD or PET-OMat) where that lies near the starting structure, and from the starting structure too where the guess goes far. A few collinear magnetic orders are tried wherever a moment survives, and the relaxation keeps the starting symmetry unless such an order lowers it. All this is at 0 K, for perfectly ordered crystals, without zero-point energy, spin–orbit coupling, a Hubbard U or long-range dispersion forces. Here r²SCAN relaxes each crystal first and searches its magnetic orders. HSEsol then relaxes it again on a coarser k-mesh, and its energy is corrected to the usual mesh by the change that r²SCAN shows between the two. In HSE06, where we tested it, that leaves an error of about 2 meV per atom in an insulator, and up to 20 in a metal. Where both functionals give a crystal no moments and a gap of over 0.15 eV, and r²SCAN shows that the coarser mesh displaces its structure, that is corrected in the same way.", "caveats": ["HSEsol keeps HSE06's screening length, which HSE06's authors chose partly by its agreement with 13 solids' measured band gaps."]}, "notes": ["HSEsol began from r²SCAN's result, and ran on a coarser k-mesh. Its energy is corrected to the usual mesh by the change that r²SCAN shows between the two, which in a metal leaves it uncertain by 5 to 20 meV per atom."], "structure": {"cell": {"a": 3.143, "c": 11.181}, "sites": [["Hf", "4e", 0, 0, 0.3426], ["Cu", "2a", 0, 0, 0]], "relaxed_in": "HSEsol", "starting_structure": "a measured one from the Crystallography Open Database", "before_relaxation": {"space_group": "I4/mmm", "cell": {"a": 3.17, "c": 11.133}, "sites": [["Hf", "4e", 0, 0, 0.34], ["Cu", "2a", 0, 0, 0]]}}, "values": {"volume_Å3_per_atom": 18.41, "density_g_per_cm3": 12.64, "formation_energy_eV_per_atom": -0.139, "band_gap_eV": 0.0, "magnetic_order": "none"}, "measured": ["Measured at an unlisted temperature: a = 3.170 Å and c = 11.133 Å (Transactions of the Metallurgical Society of AIME 224, 195, 1962; COD 1524980). The relaxed volume is 1.3% smaller. In the measured cell, the relaxed fractional coordinates put every atom within 0.03 Å of its measured place."], "notes_on_the_results": {"notes": ["Relaxed Hf₂Cu: space group I4/mmm, 3 atoms in the primitive cell, 18.41 Å³ per atom, 12.64 g/cm³", "Neighbours: Hf has 4 Cu at 2.84 Å and 9 Hf (4 at 3.04, 4 at 3.14 and 1 at 3.52 Å). Cu has 8 Hf at 2.84 Å and 4 Cu at 3.14 Å [distorted cuboctahedron].", "Formation energy: −0.139 eV per atom, from hcp Hf (space group P6_3/mmc) and fcc Cu (space group Fm-3m).", "Magnetism: no moments. No lower state with moments came from a search in r²SCAN.", "r²SCAN had relaxed the crystal to 18.53 Å³ per atom.", "Band gap (HSEsol): none, so it is a metal."]}, "run_times": {"this_calculation": ["r²SCAN single point, 6 runs (3 atoms): from 3 s (576 k-points, light settings) to 17 s (3,888 k-points) on 4 vCPUs, summing to 55 s.", "r²SCAN relaxation (3 atoms, 800 k-points, 6 steps): 18 s on 4 vCPUs (AMD EPYC).", "r²SCAN relaxation (3 atoms, 3,888 k-points, 5 steps): 20 s on 16 vCPUs (AMD EPYC).", "HSEsol relaxation (3 atoms, 512 k-points, 6 steps): 2.9 h on 16 vCPUs (AMD EPYC).", "Together these used 46 vCPU-hours."]}}